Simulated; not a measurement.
{"formula": "BaSr2SnO", "space_group": "P4/mmm", "property": "band gap", "method": {"name": "HSE06, without phonons or spin–orbit coupling, but for the values that name the coupling", "program": "dft", "known_error": "In our tests HSE06 closed several narrow gaps, of up to 0.3 eV, and an optical one of 0.75 eV. A zero can also be false where the real crystal has a lower symmetry."}, "notes": ["The calculation keeps the crystal's symmetry, so it could miss a gap that needs orbitals or charges to order, or atoms to pair."], "caution": "The crystal's structure or ground state is in some doubt; see the notes after the results.", "structure": {"cell": {"a": 5.193, "c": 5.329}, "sites": [["Ba", "1a", 0, 0, 0], ["Sr", "2e", 0, 0.5, 0.5], ["Sn", "1c", 0.5, 0.5, 0], ["O", "1b", 0, 0, 0.5]], "relaxed_in": "r²SCAN+rVV10", "starting_structure": "a calculated one from the Alexandria database"}, "values": {"band_gap_eV": 0.0, "band_gap_with_spin_orbit_eV": 0.0}, "ground_state": {"method": "r²SCAN+rVV10", "program": "dft", "energy_above_hull_meV_per_atom": 28, "band_gap_eV": 0.0, "band_gap_with_spin_orbit_eV": 0.0, "magnetic_order": "none"}, "notes_on_the_results": {"notes": ["The valence and conduction bands overlap, by at least 0.19 eV.", "When HSE06 is made self-consistent with spin–orbit coupling, any gap is still under 0.05 eV.", "The remaining notes are on the crystal's structure and ground state.", "The ground state's bands, in r²SCAN+rVV10, touch or overlap only slightly, and that functional can close a real gap."]}, "run_times": {"this_property": ["HSE06 single point with band energies (5 atoms, 108 k-points, bands at 5 k-points): 15 s on 16 vCPUs (AMD EPYC).", "HSE06+SOC single point with band energies (5 atoms, 108 k-points, bands at 3 k-points): 68 s on 16 vCPUs (AMD EPYC).", "Together these used 22 vCPU-minutes."]}}